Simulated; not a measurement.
{"material": "amorphous Si₄₇Y₂₅Al₁₈Ti₁₀ oxynitride with 36% N", "family": "silicate, aluminate and oxynitride glasses", "design": {"Al": 18, "Mg": 0, "Sr": 0, "La": 0, "Y": 25, "Sc": 0, "Ta": 0, "Ti": 10, "nitrogen": 36}, "nominal_atomic_percent": {"Si": 18.7, "Y": 9.95, "Al": 7.16, "Ti": 3.98, "O": 38.53, "N": 21.67}, "method": "A learned potential (a NEP fitted to r²SCAN) cooled 16 melts of about 402 atoms from 3788 K at 7 K/ps in LAMMPS. Anions were kept from pairing in the melts, and any percentage of N in the name is of the anions. The densities and neighbours are the potential's, at 300 K, over the 16 that stayed amorphous. The mean coordination counts the anions around a cation, which lie within 2.4 Å of Al, 2.1 Å of Si, 2.55 Å of Ti and 3 Å of Y, or 0.1 Å more for nitrogen. The neighbours are counted in the same way. The rest are means over small cells, which the potential quenched faster. r²SCAN in the DFT code relaxed the atoms without spin, in a cell whose volume the potential had set, and HSE06 was run on the result. A gap lies between a cell's highest filled and lowest empty levels at Γ, so tail and defect states count. The formation energy is from the elements' crystals and O₂ and N₂ molecules, with no correction. The quench is many orders of magnitude faster than any real melt's, and the glass has no hydrogen or pores, so a deposited film may be denser or lighter. This composition may crystallise, unmix or lose nitrogen when it is really melted.", "check_against_measurements": {"summary": "This method's density was compared with 56 measurements on bulk silicate, aluminate and oxynitride glasses, of which 23 were new after the potential's last refit. It was 4% low on average and 11% low at worst, in the only glass with Ta, and a change between two glasses was off by 3.7% (root mean square). Only one glass had Ti, and every one with nitrogen also had Mg, Sr, Sc, Y or La. The number density is the same quantity over the known mean mass, so it has the same errors. No deposited film was compared, and nor was any gap, formation energy or coordination number.", "properties": {"density": {"bar": "met", "least_change_taken_as_resolved": "8%"}, "number density": {"bar": "met", "least_change_taken_as_resolved": "8%"}}}, "density_g_per_cm3": {"mean": 3.573, "standard_error": 0.01}, "atoms_per_nm3": {"mean": 79.301, "standard_error": 0.218}, "mean_coordination": {"mean": 4.793, "standard_error": 0.009}, "formation_energy_ev_per_atom": {"mean": -2.498, "standard_error": 0.008}, "r2scan_gap_ev": {"mean": 2.256, "standard_error": 0.13}, "hse06_gap_ev": {"mean": 3.372, "standard_error": 0.124}, "each_glass_density_g_per_cm3": [3.59, 3.579, 3.614, 3.537, 3.507, 3.636, 3.517, 3.603, 3.53, 3.607, 3.544, 3.555, 3.61, 3.611, 3.575, 3.556], "neighbours": {"Al": {"O": {"number": 2.787, "distance_angstrom": 1.819}, "N": {"number": 1.471, "distance_angstrom": 1.897}}, "Si": {"O": {"number": 1.973, "distance_angstrom": 1.655}, "N": {"number": 2.031, "distance_angstrom": 1.725}}, "Ti": {"O": {"number": 2.707, "distance_angstrom": 1.989}, "N": {"number": 2.207, "distance_angstrom": 1.998}}, "Y": {"O": {"number": 4.721, "distance_angstrom": 2.383}, "N": {"number": 1.894, "distance_angstrom": 2.511}}}, "small_cells": {"asked": 6, "relaxed": 6, "with_hse06": 6, "whose_relaxation_ended_early": 0, "with_crystalline_order": 0}, "run_times": ["a learned potential's quench at 7 K/ps in LAMMPS, 4 melts to a run, 4 runs (402 atoms): 3,453 to 3,604 s each on 4 vCPUs (Intel Xeon).", "a learned potential's quench of 6 small cells in LAMMPS (78 atoms): 237 s on 4 vCPUs (AMD EPYC).", "r²SCAN relaxation, 6 runs (78 to 83 atoms): 25 to 82 s each on 16 vCPUs (AMD EPYC, Intel Xeon).", "r²SCAN single point, 6 runs (78 to 83 atoms): 7 to 21 s each on 16 vCPUs (AMD EPYC, Intel Xeon).", "HSE06 single point, 6 runs (78 to 83 atoms): 13 to 30 s each on 16 vCPUs (AMD EPYC, Intel Xeon)."]}